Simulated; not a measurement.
{"formula": "CaLaGaO4", "space_group": "Pnma", "property": "Seebeck coefficient against doping and temperature", "of": {"carriers": "holes"}, "method": {"name": "Boltzmann equation at a constant relaxation time, on r²SCAN's bands with spin–orbit coupling", "program": "The DFT code and BoltzTraP2 26.3.1", "known_error": "In our only tests with gaps over 1 eV in r²SCAN, on three oxides and TiCoSb, whose gaps reach 2.2 eV, it fell short of all 14 measured coefficients, typically by a third. Our checks add no k-points between the lines that a note describes, so a value can occasionally be off by several times what they show, above all where many bands cross near an edge, as in a supercell."}, "notes": ["Each mass is that of one parabolic band with as many holes and the same conductivity or Seebeck coefficient.", "The values without an axis are for grains of all orientations side by side.", "While one sign of carrier conducts, the coefficient depends on how the relaxation time changes with energy, and not on its length. The second set of values has scattering in proportion to the density of states, which in doped crystals missed measurements by more, nearly always falling short, and sometimes had the wrong sign.", "Doping only moves the Fermi level in the static crystal's bands, which is crude at 10²¹ per cm³. Phonon drag and polarons are left out, and whether the crystal can be so doped or so heated isn't calculated.", "The remaining notes are on the crystal's structure and ground state.", "A measured crystal that otherwise matches it is reported with a distortion to a lower symmetry, which the calculated one lacks.", "The gap in r²SCAN is typically 20 to 30% too narrow, by our tests."], "caution": "Some of these results are doubtful; see the notes after them.", "values": {"net_doping_per_cm3": [1e+18, 1e+19, 1e+20, 1e+21], "seebeck_coefficient_microvolt_per_K": {"300 K": [720, 522, 325, 144], "600 K": [799, 600, 402, 207], "900 K": [838, 640, 442, 244]}, "seebeck_coefficient_with_scattering_by_density_of_states_microvolt_per_K": {"300 K": [654, 455, 260, 85], "600 K": [751, 553, 355, 164], "900 K": [801, 603, 405, 209]}, "seebeck_coefficient_by_axis_microvolt_per_K": {"a": {"300 K": [779, 581, 387, 210], "600 K": [853, 654, 456, 258], "900 K": [876, 677, 479, 279]}, "b": {"300 K": [713, 515, 318, 130], "600 K": [777, 578, 380, 181], "900 K": [812, 613, 415, 216]}, "c": {"300 K": [698, 499, 303, 124], "600 K": [802, 604, 407, 218], "900 K": [857, 659, 461, 267]}}, "conductivity_over_relaxation_time_1e18_per_ohm_m_s": {"300 K": [0.0056, 0.056, 0.54, 4.3], "600 K": [0.0032, 0.032, 0.31, 2.8], "900 K": [0.0022, 0.022, 0.22, 2.0]}, "conductivity_over_relaxation_time_by_axis_1e18_per_ohm_m_s": {"a": {"300 K": [0.0024, 0.024, 0.24, 2.3], "600 K": [0.0022, 0.022, 0.22, 2.2], "900 K": [0.0019, 0.019, 0.19, 1.9]}, "b": {"300 K": [0.011, 0.11, 1.1, 8.6], "600 K": [0.0057, 0.057, 0.56, 4.9], "900 K": [0.0035, 0.035, 0.35, 3.1]}, "c": {"300 K": [0.003, 0.03, 0.29, 2.1], "600 K": [0.0016, 0.016, 0.16, 1.4], "900 K": [0.0012, 0.012, 0.12, 1.1]}}, "fermi_level_below_the_valence_band_top_eV": {"300 K": [-0.16, -0.1, -0.04, 0.03], "600 K": [-0.38, -0.27, -0.15, -0.02], "900 K": [-0.63, -0.45, -0.27, -0.08]}, "conductivity_mass_in_electron_masses": {"300 K": [5.1, 5.1, 5.2, 6.5], "600 K": [8.9, 8.9, 9.0, 10], "900 K": [13, 13, 13, 14]}, "seebeck_mass_in_electron_masses": {"300 K": [5.8, 5.8, 5.8, 5.7], "600 K": [5.3, 5.3, 5.3, 5.1], "900 K": [4.8, 4.8, 4.8, 4.7]}, "highest_power_factor_over_relaxation_time_1e10_W_per_m_K2_s": {"300 K": 9.3, "600 K": 12, "900 K": 12}, "doping_at_that_power_factor_per_cm3": {"300 K": 6e+20, "600 K": 1e+21, "900 K": 1e+21}, "seebeck_coefficient_at_that_power_factor_microvolt_per_K": {"300 K": 177, "600 K": 207, "900 K": 244}, "gap_of_these_bands_eV": 4.07}, "structure": {"cell": {"a": 11.805, "b": 6.864, "c": 5.343}, "sites": [["Ca", "4a", 0, 0, 0], ["La", "4c", 0.2201, 0.25, 0.4874], ["Ga", "4c", 0.4107, 0.25, 0.9315], ["O", "4c", 0.0521, 0.25, 0.7263], ["O", "4c", 0.4098, 0.25, 0.271], ["O", "8d", 0.1611, 0.54, 0.2704]], "relaxed_in": "r²SCAN", "starting_structure": "a measured one from the Crystallography Open Database"}, "ground_state": {"method": "r²SCAN", "program": "dft", "energy_above_hull_meV_per_atom": 0, "magnetic_order": "none"}, "notes_on_the_results": {"notes": ["The holes are so heavy that they may hop rather than move in bands, which the calculation assumes.", "The bands have a gap of 4.07 eV, against a gap of 4.07 eV without spin–orbit coupling. r²SCAN puts empty f bands too low and filled ones too high, so these results would be unreliable if the narrow f bands of La lay near a band edge, which this calculation doesn't tell.", "Within 0.3 eV of their top, the valence bands have maxima at the zone-boundary point k = (0.5, 0, 0.5) (one valley, shared by 2 bands), at Γ (one valley, 0.03 eV lower), at the zone-boundary point k = (0.5, 0.5, 0.5) (one valley, 0.07 eV lower), at the zone-boundary point k = (0.5, 0.5, 0.5) (one valley, shared by 2 bands, 0.13 eV lower) and further off at other points. Here k is in the reciprocal axes of the conventional cell. Valleys with a barrier of under 15 meV between them count as one. Where two bands cross, the interpolation can make the crossing look like a valley.", "The sums count the calculated bands' states within 1.2 eV of the band edges, with BoltzTraP2's limit on the Fermi function's argument (fd._FD_XMAX) set to 60. For the second set, our script finds the mean squared velocity at each energy in bins of 0.005 meV, on up to eight randomly shifted k-meshes.", "BoltzTraP2 interpolated the bands from 216 k-points that symmetry leaves distinct, and misses further points near the edges by about 2 meV. The crystal's lattice planes lie up to 11.8 Å apart, so each k-point near a band edge was put on a line of 12 across the zone, at right angles to those planes. As a check, the sums were repeated with lines of half as many, and with a Fourier series that is smoother from one line to the next, each time with other random shifts. That changes the given tables of Seebeck coefficients and conductivities by 3% or less, with a coefficient's size taken as at least 86 μV/K and at most 500.", "The highest power factor is sought among the dopings of 10¹⁷ to 10²¹ per cm³ that give the coefficient the carriers' own sign, and leave the Fermi level within 0.5 eV of the gap. At 600 and 900 K it is still rising at one of those limits.", "The remaining notes are on the crystal's structure and ground state.", "The crystal's relaxation began in space group Pna2_1 with 28 atoms in the primitive cell, and ended within 0.03 Å of the higher symmetry of space group Pnma.", "Learned potentials relaxed some other structures of this formula and put them higher, and DFT didn't calculate them, so one may still be lower."]}, "run_times": {"this_property": ["r²SCAN+SOC single point with band energies, 3 runs (28 atoms, 24 k-points): from 48 s (bands at 13 k-points) to 2.3 min (bands at 84 k-points) on 16 vCPUs (AMD EPYC), summing to 4.1 min.", "r²SCAN+SOC single point with band energies (28 atoms, 24 k-points, bands at 133 k-points): 7.1 min on 16 vCPUs (Intel Xeon).", "BoltzTraP2, band interpolation and Boltzmann transport, 3 runs (28 atoms, 28 bands): from 26 s to 31 s (both of those: 216 irreducible k-points) on 4 vCPUs (AMD EPYC), summing to 86 s.", "BoltzTraP2, band interpolation and search for valleys (28 atoms, 28 bands, 89 irreducible k-points): 2 s on 4 vCPUs (AMD EPYC).", "Together these used 3.1 vCPU-hours."]}}